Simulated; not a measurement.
{"reaction": "[Ca(H₂O)₈]²⁺ + C₂H₃O₂⁻ ⇌ [Ca(C₂H₃O₂)(H₂O)₆]⁺ + 2 H₂O", "what": "Binding of C₂H₃O₂⁻, to give Ca(II) with 1 × acetate, at a net charge of +1", "ligand": {"name": "acetate", "as_a_neutral_molecule": "C₂H₄O₂", "SMILES_without_its_movable_protons,_and_with_its_donors_numbered": "[O-:1]C(C)=[O:2]"}, "about": "An equilibrium in water at 25 °C and infinite dilution, of the sort that decides what wet etches, cleans and polishes dissolve and keep in solution. A complex here has one central atom, and is given in its lowest form found, with whatever number of bound waters that has. Ions and ligands are crossed to fill series, so many of these species would really precipitate, polymerise or react further, or form too slowly to be seen, and none of that is considered.", "series": ["Binding of C₂H₃O₂⁻, to give M(II) with 1 × acetate, at a net charge of +1", "Binding of L, with a charge of −1, to give Ca(II) with 1 × L, at a net charge of +1", "Binding of C₂H₃O₂⁻, to give Ca(II) with n × acetate, at a net charge of +2 − n"], "method": {"solvent": "There are two models of the water, both inside a continuum. The fuller one gives each solute 12 explicit outer waters, beyond any that are bound to its centre. The other has no outer waters. The continuum has no hydrogen bonds, and hydrates small or highly charged ions too weakly, so without outer waters a reaction that neutralises charge is often too favourable by many powers of ten.", "structures": "The learned potential OrbMol-v2, with a cheap continuum and corrections from DFT, searched the number of bound waters, the donors, the protons' places, the shape and the conformation. The lowest forms were then relaxed in B3LYP-D4 by PySCF, in C-PCM water with SMD's radii, with def2-SVP on H to F, def2-TZVP on heavier atoms (less the main groups' f functions), and diffuse functions on N, chalcogens and halogens. They were ranked by their free energy in ωB97M-V, the main method, less 8 kJ/mol for each bound water, which is our estimate of its gain from outer waters. The lowest was given outer waters, as were any close second and any likely form with one or two more bound waters, which may last only among outer ones. The lowest of those was then taken, by that method and the potential's vibrations, or by DFT's own where those were in doubt. It's used in every method. The model with no outer waters uses the form from which that cluster was begun, which needn't be its own lowest. Except under its clusters, a species is described below as it is with no outer waters.", "outer_waters": "The learned potential searched about 250 arrangements of the outer waters on that form, and B3LYP-D4 relaxed the whole of the likeliest cluster in which the solute keeps its protons and ligands. Its vibrations are from one-sided differences of DFT's forces, less the potential's estimate of their anharmonic error. A solute X has the chemical potential of X(H₂O)₁₂, less that of (H₂O)₁₂ at a twelfth of the liquid's concentration. One minimum so stands for the liquid's many arrangements. Bound waters may come off as it relaxes, which leaves more than 12 outer ones, and those further ones are subtracted at water's own chemical potential. The solute's conformation isn't searched again among the waters, so it may keep an inner hydrogen bond that they would really open. A free ligand, or an ion with only water's ligands, usually has the mean of two or three independent searches. Any CCSD(T) value with outer waters is ωB97M-V's, plus what CCSD(T) changes in the reaction without them, in which each proton is for this counted as H₃O⁺ less H₂O. There is none if a species has another form among the waters.", "free_energies": "All methods share the terms for nuclear motion: a rigid rotor with B3LYP-D4's unscaled harmonic vibrations, from differences of its forces, with Grimme's free-rotor entropy for modes under about 100 cm⁻¹. Small imaginary wavenumbers, which waters' nearly free turns often give, count as real. The terms include the spin's multiplicity and the symmetry number, which for a complex and its clusters is that of its donors on the nearest ideal polyhedron, halved if it's chiral and its ligand isn't. A linear complex has the whole molecule's, if that is larger. Other forms, conformers and orbital degeneracy aren't counted. Solutes are at 1 mol/L, and water is the pure liquid.", "energies": "Final energies are single points by PySCF, in the def2-TZVPD basis with density fitting, in SMD's continuum of water at 25 °C, with SMD18's radii for Br and I and at least 2 Å for each metal. Elements past Kr have def2's scalar-relativistic core potentials, and there is no other relativity, no spin–orbit coupling and no counterpoise correction. The second continuum is C-PCM, with 1.2 times the van der Waals radii (1.32 Å for H, and at least 2.4 Å for metals) and no surface tensions. The values in a vacuum are on the same structures. There most ions with two or more negative charges don't bind their last electrons, which only the basis holds in.", "water": "With outer waters, a water molecule's chemical potential is the step from (H₂O)₁₂ to (H₂O)₁₃, by the means of about 16 searches of each. Without them, it's that of one molecule in the continuum, at 55.34 mol/L.", "properties": "Charges, spins and Wiberg's bond orders are of ωB97M-V's orbitals in SMD, in intrinsic atomic orbitals that are built on the free atoms' Hartree–Fock orbitals. The frontier levels are that calculation's too, where the lowest empty one is often a diffuse state, and the dipole is about the centre of mass.", "tests": "Of 464 species that were searched again with twice the starts, 13 came out over 14 kJ/mol lower with outer waters, which is 2.5 powers of ten in a constant, and 13 as much higher. The largest fall was 25 kJ/mol. Of 925 searches of outer waters on ions that had several, 1 ended over 25 kJ/mol above their middle one, or the lower of two. Such a stray is left out, but wouldn't be noticed in a complex with a ligand, which nearly always has only one. In 189 reactions with no outer waters, ωB97M-V/def2-QZVPPD was 2.9 kJ/mol from the main method on average (4.2% of their free energies' mean size). In 189 reactions with no outer waters, ωB97M-V by Psi4 was 0.9 kJ/mol from the main method on average (1.3% of their free energies' mean size).", "runs": "The runs below include those on rival forms, whose warnings needn't apply to the forms that are used."}, "results": [{"model": "with 12 outer waters", "equation": "[Ca(H₂O)₈]²⁺ + C₂H₃O₂⁻ ⇌ [Ca(C₂H₃O₂)(H₂O)₆]⁺ + 2 H₂O", "known_error": "Against 553 binding constants that were measured, or follow from measured constants, ωB97M-V's values with 12 outer waters were 2.5 powers of ten off on average (50% of their mean size), with a mean error of +1.8. The other methods' average misses were: PBE0-D3(BJ) 3.3, r²SCAN-D4 2.9, CCSD(T) 2.5 (on 131). Between like-charged cases that differ only in the ion or the ligand, the 2741 changes were off by 67% of their measured mean size, and 92% of the 1754 of a power of ten or more had the right sign. Within one oxidation state, the 2708 changes were off by 67% of their measured mean size, and 92% of the 1736 of a power of ten or more had the right sign. The check of ωB97M-V, whose marks were 2 powers of ten, 50% and 85%, was missed. For the 270 with a ligand that we class, like this one, as binding by one donor, the mean error was +0.3, with a standard deviation of 1.9. For the 137 with this case's charges, the mean error was +1.3, with a standard deviation of 2.0. For the 14 with this ion, the mean error was +2.7, with a standard deviation of 3.2. For the 17 with this ligand, the mean error was +0.6, with a standard deviation of 1.3.", "scatter": "Independent searches of one solute's outer waters scatter by about 6 kJ/mol, which here is a standard deviation of about 1.4 in the value.", "log₁₀ K of binding": {"ωB97M-V": 3.7, "PBE0-D3(BJ)": 4.6, "r²SCAN-D4": 3.5}, "agreement": "The 3 methods agree in sign, and span 1.1, or 30% of ωB97M-V's value. They share the structures and the model of the water, whose errors aren't in that spread."}, {"model": "with no outer waters", "equation": "[Ca(H₂O)₉]²⁺ + C₂H₃O₂⁻ ⇌ [Ca(C₂H₃O₂)(H₂O)₆]⁺ + 3 H₂O", "known_error": "Against 553 binding constants that were measured, or follow from measured constants, ωB97M-V's values with no outer waters were 9.3 powers of ten off on average (185% of their mean size), with a mean error of +9.3. The other methods' average misses were: PBE0-D3(BJ) 10.0, r²SCAN-D4 10.1, LC-ωPBE-D3(BJ) 10.4, CCSD(T) 9.1 (on 188). Between like-charged cases that differ only in the ion or the ligand, the 2741 changes were off by 121% of their measured mean size, and 93% of the 1754 of a power of ten or more had the right sign. Within one oxidation state, the 2708 changes were off by 120% of their measured mean size, and 93% of the 1736 of a power of ten or more had the right sign. The check of ωB97M-V, whose marks were 2 powers of ten, 50% and 85%, was missed. For the 270 with a ligand that we class, like this one, as binding by one donor, the mean error was +6.9, with a standard deviation of 5.1. For the 137 with this case's charges, the mean error was +7.7, with a standard deviation of 4.2. For the 14 with this ion, the mean error was +9.7, with a standard deviation of 5.2. For the 17 with this ligand, the mean error was +5.8, with a standard deviation of 2.4.", "log₁₀ K of binding": {"ωB97M-V": 8.7, "PBE0-D3(BJ)": 8.8, "r²SCAN-D4": 8.3, "LC-ωPBE-D3(BJ)": 9.6}, "agreement": "The 4 methods agree in sign, and span 1.3, or 15% of ωB97M-V's value. They share the structures and the model of the water, whose errors aren't in that spread.", "in_another_continuum": {"ωB97M-V in C-PCM": 9.6}}], "free_energy's_parts_kJ_per_mol": {"ωB97M-V energy in a vacuum": -670.6, "ωB97M-V SMD solvation": 662.1, "B3LYP-D4 nuclear motion, with spin and symmetry": -41.0, "total with no outer waters": -49.6, "ωB97M-V change to the model with outer waters": 28.3, "total with 12 outer waters": -21.2}, "species": [{"species": "[Ca(H₂O)₉]²⁺", "spin": "singlet", "coordination_number": 9, "shape": "tricapped trigonal prismatic", "bonds_to_the_centre": [{"donor": "H₂O", "B3LYP-D4_lengths_Å": [2.472, 2.479, 2.487, 2.487, 2.497, 2.512, 2.567, 2.656, 2.677], "ωB97M-V_bond_orders": [0.06, 0.06, 0.05, 0.06, 0.05, 0.05, 0.04, 0.04, 0.04]}], "ωB97M-V_charges_e": {"Ca": 1.75, "H₂O, on average": 0.03}, "most_positive_proton": {"on": "O", "ωB97M-V_charge_e": 0.421, "B3LYP-D4_bond_length_Å": 0.97}, "ωB97M-V_levels_eV": {"highest filled": -11.918, "lowest empty": 0.294}, "ωB97M-V_dipole_D": 3.21, "ωB97M-V_SMD_solvation_energy_kJ_per_mol": -825.2, "B3LYP-D4_zero_point_energy_kJ_per_mol": 558.8, "symmetry_number": 6, "searched": {"relaxations by the learned potential": 264, "constitutions ranked by DFT": 12, "forms that DFT began to relax": 6}, "other_forms": [{"form": "[Ca(H₂O)₈]²⁺", "spin": "singlet", "shape": "square antiprismatic", "donors": {"H₂O": 8}, "free_energy_above_it_with_no_outer_waters_kJ_per_mol": {"ωB97M-V": -18.5, "PBE0-D3(BJ)": -20.8, "r²SCAN-D4": -16.7, "LC-ωPBE-D3(BJ)": -23.5}}, {"form": "[Ca(H₂O)₇]²⁺", "spin": "singlet", "shape": "pentagonal bipyramidal", "donors": {"H₂O": 7}, "free_energy_above_it_with_no_outer_waters_kJ_per_mol": {"ωB97M-V": -15.8, "PBE0-D3(BJ)": -21.1, "r²SCAN-D4": -13.0, "LC-ωPBE-D3(BJ)": -25.9}}], "forms_compared_with_outer_waters": {"about": "Each is from its own search, and as DFT left it. Their free energies are by ωB97M-V and the learned potential's vibrations, and are unsure by about 10 kJ/mol. ", "forms": [{"form": "[Ca(H₂O)₈]²⁺", "spin": "singlet", "shape": "dodecahedral", "donors": {"H₂O": 8}, "free_energy_kJ_per_mol": 0}, {"form": "[Ca(H₂O)₈]²⁺", "spin": "singlet", "shape": "square antiprismatic", "donors": {"H₂O": 8}}]}, "its_clusters_with_outer_waters": [{"its_form_in_this_cluster": {"form": "[Ca(H₂O)₈]²⁺", "spin": "singlet", "shape": "dodecahedral", "donors": {"H₂O": 8}}, "hydrogen_bonds_given_to_the_outer_waters": 13, "hydrogen_bonds_taken_from_them": 6, "ωB97M-V_charge_on_them_e": 0.41, "B3LYP-D4_bonds_to_the_centre_Å": {"H₂O": [2.457, 2.47, 2.472, 2.488, 2.489, 2.501, 2.555, 2.726]}, "ωB97M-V_chemical_potential_less_that_with_no_outer_waters_kJ_per_mol": 3.6}, {"its_form_in_this_cluster": {"form": "[Ca(H₂O)₈]²⁺", "spin": "singlet", "shape": "square antiprismatic", "donors": {"H₂O": 8}}, "hydrogen_bonds_given_to_the_outer_waters": 13, "hydrogen_bonds_taken_from_them": 5, "ωB97M-V_charge_on_them_e": 0.48, "B3LYP-D4_bonds_to_the_centre_Å": {"H₂O": [2.448, 2.454, 2.456, 2.528, 2.542, 2.543, 2.567, 2.571]}, "ωB97M-V_chemical_potential_less_that_with_no_outer_waters_kJ_per_mol": 7.1}]}, {"species": "C₂H₃O₂⁻", "spin": "singlet", "ωB97M-V_most_negative_donor's_charge_e": -0.8, "ωB97M-V_levels_eV": {"highest filled": -9.431, "lowest empty": 1.207}, "ωB97M-V_dipole_D": 5.56, "ωB97M-V_SMD_solvation_energy_kJ_per_mol": -301.2, "B3LYP-D4_zero_point_energy_kJ_per_mol": 126.5, "symmetry_number": 1, "searched": {"relaxations by the learned potential": 132, "constitutions ranked by DFT": 1, "forms that DFT began to relax": 1}, "its_clusters_with_outer_waters": [{"hydrogen_bonds_given_to_the_outer_waters": 0, "hydrogen_bonds_taken_from_them": 5, "ωB97M-V_charge_on_them_e": -0.38, "ωB97M-V_chemical_potential_less_that_with_no_outer_waters_kJ_per_mol": -10.3}, {"hydrogen_bonds_given_to_the_outer_waters": 0, "hydrogen_bonds_taken_from_them": 6, "ωB97M-V_charge_on_them_e": -0.39, "ωB97M-V_chemical_potential_less_that_with_no_outer_waters_kJ_per_mol": -15.6}, {"hydrogen_bonds_given_to_the_outer_waters": 0, "hydrogen_bonds_taken_from_them": 5, "ωB97M-V_charge_on_them_e": -0.39, "ωB97M-V_chemical_potential_less_that_with_no_outer_waters_kJ_per_mol": -14.6}]}, {"species": "[Ca(C₂H₃O₂)(H₂O)₆]⁺", "spin": "singlet", "coordination_number": 8, "shape": "dodecahedral", "bonds_to_the_centre": [{"donor": "carboxyl O of C₂H₃O₂", "B3LYP-D4_lengths_Å": [2.441, 2.5], "ωB97M-V_bond_orders": [0.07, 0.06]}, {"donor": "H₂O", "B3LYP-D4_lengths_Å": [2.431, 2.461, 2.462, 2.475, 2.493, 2.505], "ωB97M-V_bond_orders": [0.06, 0.06, 0.06, 0.05, 0.05, 0.05]}], "ωB97M-V_charges_e": {"Ca": 1.74, "C₂H₃O₂": -0.92, "H₂O, on average": 0.03}, "most_positive_proton": {"on": "O", "ωB97M-V_charge_e": 0.426, "B3LYP-D4_bond_length_Å": 0.969}, "ωB97M-V_levels_eV": {"highest filled": -10.126, "lowest empty": 0.39}, "ωB97M-V_dipole_D": 15.82, "ωB97M-V_SMD_solvation_energy_kJ_per_mol": -371.9, "B3LYP-D4_zero_point_energy_kJ_per_mol": 500.8, "symmetry_number": 1, "searched": {"relaxations by the learned potential": 528, "constitutions ranked by DFT": 63, "forms that DFT began to relax": 11}, "other_forms": [{"form": "[Ca(C₂H₃O₂)(H₂O)₇]⁺", "spin": "singlet", "shape": "square antiprismatic", "donors": {"carboxyl O of C₂H₃O₂": 1, "H₂O": 7}, "free_energy_above_it_with_no_outer_waters_kJ_per_mol": {"ωB97M-V": 7.1, "PBE0-D3(BJ)": 4.0, "r²SCAN-D4": 2.4, "LC-ωPBE-D3(BJ)": 9.9}}, {"form": "[Ca(C₂H₃O₂)(H₂O)₅]⁺", "spin": "singlet", "shape": "pentagonal bipyramidal", "donors": {"carboxyl O of C₂H₃O₂": 2, "H₂O": 5}, "free_energy_above_it_with_no_outer_waters_kJ_per_mol": {"ωB97M-V": -3.3, "PBE0-D3(BJ)": -7.5, "r²SCAN-D4": -1.4, "LC-ωPBE-D3(BJ)": -8.8}}], "B3LYP-D4_harmonic_wavenumbers_cm⁻¹": "30 33 36 43 47 57 66 76 86 90 101 106 112 120 123 128 141 145 151 154 158 166 178 188 189 195 210 232 241 248 260 270 281 284 364 374 384 397 401 422 470 613 674 944 1015 1045 1344 1401 1423 1472 1538 1567 1575 1577 1577 1581 1586 3039 3122 3157 3768 3768 3770 3771 3771 3772 3845 3845 3850 3850 3851 3852", "B3LYP-D4_atoms_Å": "Ca 0.000 0.000 0.000; O -1.703 0.440 -1.692; C -2.492 -0.465 -1.270; C -3.843 -0.631 -1.930; O -2.173 -1.202 -0.289; H -3.781 -0.425 -3.008; H -4.253 -1.635 -1.756; H -4.534 0.106 -1.487; O -1.415 1.059 1.715; O 0.710 -2.116 -1.037; O -0.004 -1.601 1.911; O 2.029 0.426 1.269; O 1.586 0.485 -1.837; O 0.216 2.478 -0.301; H -1.684 0.562 2.502; H 2.364 -0.042 -2.073; H 0.549 3.017 0.433; H 0.516 -2.954 -0.591; H 0.774 -2.161 2.058; H 2.092 0.341 2.233; H -0.570 2.951 -0.617; H 2.678 1.106 1.028; H -1.238 1.958 2.029; H 1.871 1.409 -1.903; H 1.575 -2.247 -1.455; H -0.757 -2.211 1.941", "forms_compared_with_outer_waters": {"about": "Each is from its own search, and as DFT left it. Their free energies are by ωB97M-V and the learned potential's vibrations, and are unsure by about 10 kJ/mol. ", "forms": [{"form": "[Ca(C₂H₃O₂)(H₂O)₆]⁺", "spin": "singlet", "shape": "dodecahedral", "donors": {"carboxyl O of C₂H₃O₂": 2, "H₂O": 6}, "free_energy_kJ_per_mol": 0}, {"form": "[Ca(C₂H₃O₂)(H₂O)₇]⁺", "spin": "singlet", "shape": "square antiprismatic", "donors": {"carboxyl O of C₂H₃O₂": 1, "H₂O": 7}, "free_energy_kJ_per_mol": 14}]}, "its_clusters_with_outer_waters": [{"hydrogen_bonds_given_to_the_outer_waters": 10, "hydrogen_bonds_taken_from_them": 4, "ωB97M-V_charge_on_them_e": 0.32, "B3LYP-D4_bonds_to_the_centre_Å": {"carboxyl O of C₂H₃O₂": [2.482, 2.534], "H₂O": [2.444, 2.453, 2.487, 2.499, 2.525, 2.528]}, "ωB97M-V_chemical_potential_less_that_with_no_outer_waters_kJ_per_mol": -6.9}], "the_first_cluster's_B3LYP-D4_atoms_Å": "Ca 0.000 0.000 0.000; O -1.685 0.742 -1.664; C -2.462 -0.253 -1.491; C -3.777 -0.303 -2.229; O -2.134 -1.176 -0.693; H -4.437 0.483 -1.826; H -3.619 -0.082 -3.295; H -4.265 -1.278 -2.113; O -1.593 0.874 1.634; O 0.744 -1.977 -1.247; O -0.177 -1.811 1.750; O 2.063 0.269 1.362; O 1.639 0.675 -1.762; O 0.538 2.470 0.052; H -1.492 0.529 2.545; H 2.432 0.101 -1.828; H 0.733 2.801 0.956; H 0.547 -2.891 -0.938; H 0.586 -2.431 1.838; H 1.896 0.489 2.316; H -0.119 3.113 -0.296; H 2.556 1.031 1.019; H -1.743 1.843 1.736; H 1.942 1.541 -1.446; H 1.685 -1.979 -1.515; H -0.934 -2.395 1.521; O -0.818 -0.419 3.982; H -0.589 -1.089 3.292; H -1.286 -0.888 4.711; O -2.217 -3.416 0.718; H -3.045 -3.713 1.121; H -2.441 -2.660 0.122; O 0.829 3.383 2.687; H 1.427 4.093 2.963; H 1.079 2.590 3.221; O -1.878 3.616 1.978; H -0.957 3.662 2.316; H -1.807 3.926 1.049; O 0.187 -4.513 -0.231; H 0.794 -4.358 0.524; H -0.701 -4.283 0.116; O -2.157 -1.621 6.080; H -3.047 -1.913 5.829; H -1.731 -2.419 6.431; O 1.430 1.000 3.890; H 0.610 0.470 4.087; H 2.034 0.868 4.635; O 3.748 -1.831 0.964; H 3.196 -1.040 1.193; H 4.588 -1.716 1.434; O -2.525 3.001 -2.797; H -2.045 3.133 -3.627; H -2.225 2.112 -2.456; O -1.417 4.313 -0.707; H -1.850 3.930 -1.516; H -1.128 5.204 -0.953; O 3.448 -1.425 -1.725; H 3.744 -1.622 -0.804; H 4.119 -1.793 -2.319; O 1.894 -3.637 1.820; H 2.668 -3.082 1.554; H 2.139 -4.063 2.654"}], "run_times": ["a search by a learned potential (OrbMol-v2, with a cheap continuum), with single points by B3LYP-D4 in C-PCM water in PySCF, 4 runs (3 to 29 atoms): 18 to 525 s each on 8 vCPUs (AMD EPYC, Intel Xeon).", "relaxation of the likeliest forms by B3LYP-D4 in C-PCM water, in PySCF, 5 runs (22 to 29 atoms): 178 to 1,302 s each on 8 vCPUs (AMD EPYC, Intel Xeon).", "a search by a learned potential (OrbMol-v2, with a cheap continuum), with single points and forces by B3LYP-D4 in C-PCM water in PySCF, 3 runs (28 to 32 atoms): 265 to 1,096 s each on 8 vCPUs (AMD EPYC, Intel Xeon).", "relaxation of the likeliest forms by B3LYP-D4 in C-PCM water, in PySCF, 2 runs (3 to 7 atoms): 17 to 29 s each on 4 vCPUs (AMD EPYC).", "vibrations by B3LYP-D4 in C-PCM water, in PySCF, 2 runs (3 to 7 atoms): 5 to 31 s each on 4 vCPUs (AMD EPYC).", "def2-TZVPD single points in PySCF, in four functionals in SMD water, and in ωB97M-V also in C-PCM and a vacuum, 12 runs (3 to 29 atoms): 11 to 1,039 s each on 4 vCPUs (AMD EPYC, Intel Xeon).", "vibrations by B3LYP-D4 in C-PCM water, in PySCF, 8 runs (22 to 29 atoms): 368 to 1,292 s each on 16 vCPUs (AMD EPYC, Intel Xeon).", "a search of outer waters by a learned potential (OrbMol-v2, with a cheap continuum), 9 runs (43 to 65 atoms): 577 to 1,670 s each on 32 vCPUs (AMD EPYC, Intel Xeon).", "relaxation with outer waters by B3LYP-D4 in C-PCM water, in PySCF, 8 runs (43 to 64 atoms): 378 to 1,506 s each on 16 vCPUs (AMD EPYC, Intel Xeon).", "def2-TZVPD single points in PySCF, in three functionals in SMD water, 6 runs (61 to 65 atoms): 722 to 1,243 s each on 32 vCPUs (AMD EPYC, Intel Xeon).", "vibrations with outer waters by B3LYP-D4 in C-PCM water, in PySCF, 12 runs (43 to 64 atoms): 1,061 to 3,327 s each on 32 vCPUs (AMD EPYC, Intel Xeon).", "def2-TZVPD single points in PySCF, in three functionals in SMD water, 3 runs (43 atoms): 897 to 1,159 s each on 8 vCPUs (AMD EPYC).", "relaxation of the likeliest forms by B3LYP-D4 in C-PCM water, in PySCF (32 atoms): 157 s on 16 vCPUs (AMD EPYC).", "relaxation with outer waters by B3LYP-D4 in C-PCM water, in PySCF (65 atoms): 973 s on 32 vCPUs (AMD EPYC)."]}